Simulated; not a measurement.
{"film": "Rh", "face": "Rh(100)", "precursor": "Rh(MeCp)(chd)", "co_reactants": ["N2H4"], "abbreviations": {"MeCpH": "1-methylcyclopentadiene, C6H8", "MeCp": "methylcyclopentadienyl, C6H7", "chd": "1,3-cyclohexadiene, C6H8", "C6H6": "benzene, C6H6"}, "about": "A calculated cycle of thermal atomic layer deposition (ALD), in growth on one face of the film itself, so it says nothing of nucleation on another material. Its values are calculated, and use a measurement only where they say so. The precursor and the process may never have been tried, and volatility wasn't calculated. * marks an adsorbed species, (g) a gas and (s) a solid. Formulas show which atoms are joined, and no multiple bonds.", "caveat": "In rev-vdW-DF2's tests of this slab with Cl, CO and an adatom, a finer k-mesh than the energies' moved an energy of adsorption by up to 0.01 eV (0.6%), a wider cell (where the site was the same) by 0.007 eV (0.4%), and more held layers by 0.02 eV (1.1%), where the percentages are of those energies' mean size.", "series": ["Thermal ALD on Rh(100) with N2H4, in which the metal's precursor changes", "Thermal ALD on Rh(100) from Rh(MeCp)(chd), in which the co-reactant changes", "Thermal ALD from Rh(MeCp)(chd) and N2H4, in which the film or its face changes"], "conditions": "Rh(MeCp)(chd) at 10 Pa for 2 s, then N2H4 at 100 Pa for 10 s, each followed by 5 s in vacuum.", "method": {"slab": "The slab was cut from the crystal at rev-vdW-DF2's lattice (a = 3.811 Å), and is 7.6 Å thick, with its lowest 60% of atoms held. In rev-vdW-DF2 its surface energy is 14% above that of the lowest face that was tried, (111).", "dft": "Plane-wave PAW DFT in our DFT code. Each adsorbed fragment and each step was calculated alone on a slab about 11 to 14 Å wide. Learned potentials proposed poses and paths, and rev-vdW-DF2 gave the structures and the adsorbates' harmonic vibrations. r²SCAN+rVV10, optB88-vdW and RPBE are single points on those. optB88-vdW is close kin to rev-vdW-DF2, so their agreement shows little. RPBE has no dispersion, and can leave a molecule unbound on those structures, which acts as a false barrier to its landing, so its kinetics means little for bulky precursors.", "network": "The steps were listed by rule: the loss of each ligand, the scissions of small fragments, chosen transfers of H and of ligands, and the ways to volatile products. A step outside that list may be faster. A metal complex or silane that any of our cycles doses is taken only in the pose in which it lands, even where a step makes it on the face. Some have a form that is lower by 0.2 to about 2 eV, so such a step can be far too slow. A larger ligand breaks down only by the one or two routes that a rough search with the learned potential PET-MAD found easiest, and takes H in one order. That choice matters: for one Ru precursor, adding other cycles' carbon fragments cut the growth 7 to 600 times, and the precursor's own deposition thousands of times.", "rates": "Harmonic transition-state theory, on the adsorbates' own modes less a saddle's lowest, with those under 50 cm⁻¹ raised to that, and ideal gases with their full entropy. There's no tunnelling, and equivalent paths count once. Diffusion and a molecule's landing in its adsorbed state are assumed to have no barrier. An atom joins or leaves a solid, with no barrier, as a bare adatom. On a flat face a lone one usually lies well above the solid, so the last ligand may leave more easily at a real step or island. A metal atom can also do so with one of the face's O, as at a kink, and in a further run with one halogen. Either can give etching, which may or may not be real. Where DFT's layers of a compound film's own elements, or of Al or Zn, gather into islands, atoms also pass straight between those and the solids, which can speed etching as well as growth, though a step's values are a lone adatom's. Other atoms first have to leave theirs.", "simulation": "Our own mean-field rate equations, with 15 sites a nm² and nothing fitted to measurements, ran from the clean face for up to 100 cycles. Residues can go on building up for thousands, so even a growth that isn't marked as still changing may later fall, or stop. By-products never return, one with a metal, Si or B but no C or H leaves no faster than its vapour pressure in that functional allows (where it isn't also a reactant, and the calculated solids and 100 Pa of O2 can make it up; RPBE's is often many powers of ten above the others', and can give false etching), and the face keeps its structure. In a cycle, residues stay on top and block the face, and a solid that their chemical potentials favour is only noted. The precursor was also run by itself, on the steps that all its cycles on this face share, and once more with its metal's carbides, nitrides, oxides and phosphides free to grow and one atomic layer of the film within reach. Any carbon of its own can also become graphite, with no barrier, in a third such run, and in no other. In those three its own O, and its N except on a nitride, are crowded as its other fragments are. No other solid has a surface of its own, so the model can miss the growth of an oxide that ends a real window. The cycles ended sooner only where they repeated exactly, or were very slow to integrate. Any others are marked as still changing if their deposit varied by over 5% plus 0.005 atoms a nm² in the last 30, unless they swing. A swing's mean can depend on the time steps. Bare foreign adatoms that are under 1e-20 a site name no solid, unless the face also holds islands of them, or bare carbon chains.", "crowding": "A fragment's binding weakens as in DFT's layers of it, or of one with the same two or more atoms other than H, and steeply beyond the densest, which a small cell can make too sharp for a large ligand. Any other, and NH3, is raised by the layer's spreading pressure times its van der Waals footprint, and if it's volatile by at most its binding. Any attraction in DFT's layers is left out, unless single atoms gather into islands. A gas with a calculated vapour pressure counts as volatile above 1e-4 Pa, a sharp switch that can itself start or stop the growth. Only this cycle's own layers lend their curves, so another cycle on this face may crowd the same fragment differently. A molecule that may lie on top of the layer takes almost no room, so one that evaporates slowly can pile up past a layer. A metal complex's saddle is raised as its reactants are, and any other by the mean of its two sides. There are no hydrogen bonds between unlike species, so NH3 and H2O are hindered too much. In 5678 of our rev-vdW-DF2 calculations of a fragment or a saddle in a layer of another, made after this rule was chosen, the mean rise was 0.52 eV, and 0.80 eV by this rule, whose mean error was 0.50 eV (77% of the rises' mean size). 40% of those layers were of O, CO, Cl or F, and 75% on pure metals. A full layer can jam, since a step's products need their whole size in it, which can give a false lack of growth. Growth can be very sensitive to those sizes: making one residue 7% smaller cut one cycle's a hundredfold, and giving fragments that differ only in H their own sizes, in place of one, moved some onsets by over 200 K, in several functionals alike. The model also assumes that H crowds only H, that bare metal atoms crowd only each other, that a co-reactant's own O, N, halogen, Si, B, Al or Zn species crowd only each other (but for O beside a halide or oxide precursor), and that all the rest crowd each other. In DFT's layers those groups do crowd each other. The assumption stands in for a real layer's defects and for reactions on top of it, so the groups' amounts can add up to more than a real face holds. One further run has a single group. Where a layer was calculated in two cells, and its lone fragment binds more strongly in the wider one than in the narrower, that gain is left out, as is any smaller repulsion."}, "checks_against_measurements": ["This model missed our pass mark against published processes (70% of each outcome right, and temperatures within 50 K, better than guessing their median and 75% in order). So did an earlier version, whose cases guided its changes. It ran at its own doses, on flat faces, and is fitted to no case, but wasn't built blind to any. Growth counted, self-limited or not, at any temperature that the paper tried, unless one foreign solid stayed favoured. The figures are rev-vdW-DF2's. Its new cases are too few for a pass. Of 6 processes that grew the metal, it grew it in 3, but all of those are just old cases with one more dose. In 6 that grew an oxide or a nitride, it grew no metal, but nothing else either. For 7 precursors, its temperatures of decomposition were a mean 219 K from the published ones (42% of the absolute temperature; +162 K with its sign), or 120 K (23%; +40 K) if their carbon can become graphite, against 85 K for guessing their median. Many of the published ones are only upper bounds, and one is disputed. On the old cases, which are no test of the changes, it grew the metal in 19 of the 24 that did (RPBE in 4, and rev-vdW-DF2 in 2 if every adsorbate crowds every other), and wrongly in 3 of the 11 that didn't. It was off by 78 K (16%; +58 K) in 18 lowest reported temperatures of growth, against 47 K for guessing, and by 267 K (50%; +255 K) in 8 of decomposition, or 126 K (24%; +37 K) with graphite, against 86 K. Temperatures outside 50 to 650 °C count as those ends, and without graphite 9 of the 15 precursors didn't decompose below 650 °C. Most of the processes that grew the metal burn the ligands of Ru, Rh or Ir, and none confirms the model's growth from a chloride, or of a silicide or an aluminide.", "The model also missed our pass mark on published processes for Co, Cu, Ni, Pt, W and four nitrides, with no silicide or aluminide among them. They were listed beforehand, but the model was then changed after runs on closely related cycles, and a few weren't calculated. In rev-vdW-DF2 it grew the metal in 13 of 15 that did (7 if every adsorbate crowds every other, and 4 in RPBE), though two of those were only a Cu precursor's own decomposition. The count stayed at 13 until more of nitrogen's steps were added, which made it 14, but that came after these results had been seen, so the gain is no test. It grew the metal in just 2 of 12 more that had been set aside as poorer tests. It grew a conducting nitride in 2 of 10 that did, and only from 450 °C. Of 28 that gave an oxide, another nitride or nothing, it wrongly grew the conductor in 11 (4 with that crowding), and nothing in 14. With O₂ or O₃ as the only co-reactant, all 12 processes of Co, Cu, Ni and W really gave oxides, but it gave the metal in 7. It was off by a mean 122 K (23% of the absolute temperature; +89 K with its sign) in 11 lowest reported temperatures of growth, most of all on the nitrides, against 79 K for guessing their median. In 11 temperatures of decomposition, many only bounds and none on Cu or Ni, it was off by 264 K (51%; +264 K), or 135 K (26%; +84 K) with graphite, against 66 K. Those figures count as 650 °C the 2 that didn't grow below that, and the 7 that didn't decompose (1 with graphite).", "Against the tabulated enthalpies of 26 whole reactions of 12 precursors (halides, carbonyls and RuO₄), for each molecule of precursor, the mean absolute error was 1.57 eV (47% of the mean size) in rev-vdW-DF2, 1.59 (47%) in r²SCAN+rVV10, 1.94 (57%) in optB88-vdW and 1.76 (52%) in RPBE. Every one was too far uphill in every method, so the methods' spread doesn't show this error. VASP repeated three of them in all but RPBE, and was a further 0.05 to 0.36 eV uphill (2% to 13% of the error). In rev-vdW-DF2, 93 differences between them of over 0.3 eV (5.1 on average) were 15% off, and 95% had the right sign. So rev-vdW-DF2 missed our pass mark (0.5 eV and 15%). For 3 that burn two precursors' ligands, the mean absolute error was 5.53 eV (8.9% of the mean size) in rev-vdW-DF2, 4.46 (7.1%) in r²SCAN+rVV10, 5.67 (9.1%) in optB88-vdW and 4.88 (7.8%) in RPBE. So rev-vdW-DF2 missed our pass mark (the same).", "Against 15 barriers of small molecules on Ru, Rh, Ir and NiAl, derived from measurements (three are those of functionals that match molecular beams, one of them RPBE), the mean absolute error was 0.41 eV (46% of the mean size) in rev-vdW-DF2, 0.50 (55%) in r²SCAN+rVV10, 0.35 (39%) in optB88-vdW and 0.16 (18%) in RPBE. On average rev-vdW-DF2 put the 7 from the gas 0.56 eV (77%) too low, the 5 splittings on the surface 0.29 eV (31%) too low and the 3 recombinations 0.28 eV (22%) too high. In rev-vdW-DF2, 29 differences between them of over 0.2 eV (0.87 on average) were 58% off, and 86% had the right sign. So rev-vdW-DF2 missed our pass mark (0.2 eV and 25%, with differences under 50% off and 85% right in sign). RPBE met it. Trends between faces are barely tested. No measured case had a halogen, a precursor or a large ligand, or was on Mo or a silicide.", "Against 9 binding energies of H, O and small molecules on Ru, Rh and Ir, derived from measurements, the mean absolute error was 0.33 eV (29% of the mean size) in rev-vdW-DF2, 0.49 (43%) in r²SCAN+rVV10, 0.33 (29%) in optB88-vdW and 0.29 (25%) in RPBE. In rev-vdW-DF2, all of them were too strong. RPBE's error is mostly that of NH₃ and two alkanes, which it binds too weakly or not at all. In rev-vdW-DF2, 7 differences between them of over 0.2 eV (0.61 on average) were 25% off, and 100% had the right sign. So rev-vdW-DF2 missed our pass mark (0.2 eV and 25%, with differences under 50% off and 85% right in sign). Trends between faces are barely tested. No measured case had a halogen, a precursor or a large ligand, or was on Mo or a compound."], "this_network": {"fragments": 94, "steps": {"with a saddle": 121, "with no saddle on their lowest proposed path": 1, "with an estimated top": 3}, "layers": 13}, "how_steps_are_given": "Each functional's list is the reaction energy and the barrier (electronic, in eV), and log10 of the rate constant per second at 200, 300 and 400 °C. All are for the bare face, and count from reactants that lie apart, so crowding changes them. A rate is the constant times each reactant's coverage, and a landing's is for one site at its dose's pressure. The bonds and the prefactor are rev-vdW-DF2's, and the prefactor goes with the electronic barrier at 300 °C. The lists of fastest steps rank only scissions, chosen transfers and desorption, and not additions or most other reverse steps, which may be faster.", "cycle": {"simulation": "rev-vdW-DF2's at 400 °C", "outcome": "self-limited growth", "its mean cycle's balance for each Rh atom, to two figures, without traces but with side reactions, which an endless supply of gas can make huge": "Rh(MeCp)(chd)(g) + 190000 N2H4(g) → Rh(s) + 0.8 C6H6(g) + 0.14 NHNH(g) + 7.2 HCN(g) + 390000 H2(g) + 190000 N2(g) + 110 NH3(g)", "route": "One closed route along that cycle's net flows, for one unit of Rh. Others run beside it, so its net reaction needn't be the balance.", "net": {"reaction": "Rh(MeCp)(chd)(g) + 3 N2H4(g) → Rh(s) + C6H6(g) + 6 HCN(g) + 15/2 H2(g)", "electronic energy, and free energy at 200, 300 and 400 °C with each gas at 1 bar, in eV": {"rev-vdW-DF2": [6.86, -2.2, -3.66, -5.15], "r²SCAN+rVV10": [7.96, -1.1, -2.57, -4.05], "optB88-vdW": [6.11, -2.94, -4.41, -5.89], "RPBE": [5.57, -3.48, -4.95, -6.43]}, "agreement": "The functionals agree on the sign at 300 °C, where they differ by up to 2.38 eV, or 61% of its mean size.", "by_other_methods": {"about": "Enthalpy at 298 K, partly from measurement. The gases and the solid's free atoms are in each method, in Gaussians, with rev-vdW-DF2's vibrations. The atoms condense by their elements' measured enthalpies of sublimation (CRC Handbook, 2000), and a compound forms from its elements in rev-vdW-DF2. It has no spin–orbit coupling, whose lowering of a heavy atom would put deposition further downhill. No rate or simulation uses it. Against the tabulated enthalpies of 12 reductions of gaseous halides and oxides by H₂, the mean absolute error was 0.46 eV (20% of the mean size) in ωB97M-V, 0.55 (23%) in ωB97M(2) and 0.35 (15%) in CCSD(T). So ωB97M-V missed our pass mark (0.5 eV and 15%). On the 26 reactions by which the slabs' methods were checked, the mean absolute error was 0.72 eV (21% of the mean size) in ωB97M-V, 0.85 (25%) in ωB97M(2) and 0.32 (9.4%) in CCSD(T). On the 3 that burn ligands, the mean absolute error was 1.68 eV (2.7% of the mean size) in ωB97M-V, 1.68 (2.7%) in ωB97M(2) and 0.32 (2.1%) in CCSD(T) (on the 1 that gave a value). No scored case had Rh or Ir.", "enthalpy_at_25_°C_eV": {"CCSD(T)": 3.94, "ωB97M-V": 4.38, "ωB97M(2)": 4.52}}}, "doses": [{"dose": "Rh(MeCp)(chd)", "sum": "Rh(MeCp)(chd)(g) → Rh(s) + C6H6(g) + 9/2 H2(g) + 6 C*", "steps": [{"step": "Rh(MeCp)(chd)(g) → Rh(MeCp)(chd)*", "rev-vdW-DF2": [-1.75, 0.0, 3.7, 3.7, 3.6], "r²SCAN+rVV10": [-2.19, 0.0, 3.7, 3.7, 3.6], "optB88-vdW": [-1.73, 0.0, 3.7, 3.7, 3.6], "RPBE": [0.17, 0.17, -2.4, -2.0, -1.7]}, {"step": "Rh(MeCp)(chd)* → Rh(cyclo[C(CH2)CHCHCHCH])(chd)* + H*", "rev-vdW-DF2": [-3.13, 0.34, 10.1, 10.6, 10.9], "r²SCAN+rVV10": [-3.48, 0.31, 10.4, 10.8, 11.1], "optB88-vdW": [-3.04, 0.42, 9.2, 9.8, 10.3], "RPBE": [-1.87, 0.43, 9.1, 9.8, 10.2], "bonds_at_the_saddle": "C–H 1.41 Å", "log10_prefactor": 13.6}, {"step": "Rh(cyclo[C(CH2)CHCHCHCH])(chd)* → Rh(chd)* + cyclo[C(CH2)CHCHCHCH]*", "rev-vdW-DF2": [-0.13, 0.19, 10.6, 10.9, 11.1], "r²SCAN+rVV10": [-0.15, 0.13, 11.1, 11.4, 11.5], "optB88-vdW": [-0.15, 0.21, 10.3, 10.7, 10.9], "RPBE": [-0.26, 0.21, 10.4, 10.7, 10.9], "bonds_at_the_saddle": "Rh–C 2.87 Å", "log10_prefactor": 12.5}, {"step": "Rh(chd)* → Rh(cyclo[CH2CHCHCHCHCH])* + H*", "rev-vdW-DF2": [-0.57, 0.77, 5.8, 7.1, 8.0], "r²SCAN+rVV10": [-0.71, 0.79, 5.7, 7.0, 7.9], "optB88-vdW": [-0.49, 0.83, 5.2, 6.6, 7.6], "RPBE": [-0.19, 0.74, 6.2, 7.4, 8.3], "bonds_at_the_saddle": "C–H 1.45 Å", "log10_prefactor": 13.9}, {"step": "Rh(cyclo[CH2CHCHCHCHCH])* → Rh* + cyclo[CH2CHCHCHCHCH]*", "rev-vdW-DF2": [-0.18, 0.28, 9.4, 10.0, 10.4], "r²SCAN+rVV10": [-0.13, 0.3, 9.2, 9.8, 10.2], "optB88-vdW": [-0.21, 0.25, 9.7, 10.2, 10.6], "RPBE": [-0.29, 0.24, 9.8, 10.3, 10.7], "bonds_at_the_saddle": "Rh–C 3.33 Å", "log10_prefactor": 12.4}, {"step": "cyclo[CH2CHCHCHCHCH]* → C6H6* + H*", "rev-vdW-DF2": [-0.82, 0.22, 10.7, 11.0, 11.2], "r²SCAN+rVV10": [-0.93, 0.18, 11.1, 11.3, 11.5], "optB88-vdW": [-0.77, 0.28, 10.1, 10.5, 10.8], "RPBE": [-0.71, 0.29, 10.0, 10.4, 10.7], "bonds_at_the_saddle": "C–H 1.22 Å", "log10_prefactor": 12.9}, {"step": "cyclo[C(CH2)CHCHCHCH]* → cyclo[C(CH)CHCHCHCH]* + H*", "rev-vdW-DF2": [0.28, 0.84, 5.6, 6.9, 7.8], "r²SCAN+rVV10": [0.23, 0.83, 5.7, 6.9, 7.8], "optB88-vdW": [0.39, 0.95, 4.4, 5.9, 7.0], "RPBE": [0.46, 1.0, 3.9, 5.4, 6.6], "bonds_at_the_saddle": "C–H 1.64 Å", "log10_prefactor": 14.3}, {"step": "C6H6* → C6H6(g)", "rev-vdW-DF2": [2.91, 2.91, -13.9, -8.6, -4.8], "r²SCAN+rVV10": [3.36, 3.36, -18.7, -12.5, -8.2], "optB88-vdW": [2.76, 2.76, -12.3, -7.2, -3.7], "RPBE": [1.21, 1.21, 4.2, 6.4, 7.9], "log10_prefactor": 17.0}, {"step": "cyclo[C(CH)CHCHCHCH]* → cyclo[C(C)CHCHCHCH]* + H*", "rev-vdW-DF2": [-0.06, 0.57, 8.4, 9.2, 9.9], "r²SCAN+rVV10": [-0.17, 0.51, 8.9, 9.7, 10.3], "optB88-vdW": [0.02, 0.64, 7.6, 8.6, 9.3], "RPBE": [0.0, 0.62, 7.8, 8.7, 9.4], "bonds_at_the_saddle": "C–H 1.56 Å", "log10_prefactor": 14.2}, {"step": "cyclo[C(C)CHCHCHCH]* → CHCHCHCHCC*", "rev-vdW-DF2": [0.12, 0.81, 4.8, 6.3, 7.3], "r²SCAN+rVV10": [0.04, 0.8, 4.9, 6.3, 7.4], "optB88-vdW": [0.1, 0.83, 4.6, 6.1, 7.1], "RPBE": [0.13, 0.82, 4.7, 6.2, 7.2], "bonds_at_the_saddle": "C–C 1.96 Å", "log10_prefactor": 13.4}, {"step": "CHCHCHCHCC* → CCHCHCHCC* + H*", "rev-vdW-DF2": [-0.1, 0.63, 8.2, 9.2, 9.8], "r²SCAN+rVV10": [-0.1, 0.61, 8.5, 9.4, 10.0], "optB88-vdW": [-0.06, 0.76, 6.9, 8.0, 8.9], "RPBE": [-0.23, 0.72, 7.3, 8.4, 9.2], "bonds_at_the_saddle": "C–H 1.54 Å", "log10_prefactor": 14.7}, {"step": "CCHCHCHCC* → CCCHCHCC* + H*", "rev-vdW-DF2": [-0.16, 0.51, 8.7, 9.4, 9.9], "r²SCAN+rVV10": [-0.34, 0.38, 10.0, 10.5, 10.9], "optB88-vdW": [-0.03, 0.66, 7.1, 8.1, 8.8], "RPBE": [0.14, 0.81, 5.5, 6.7, 7.6], "bonds_at_the_saddle": "C–H 1.55 Å", "log10_prefactor": 13.9}, {"step": "CCCHCHCC* → CCHCHCC* + C*", "rev-vdW-DF2": [-0.12, 1.32, 0.1, 2.5, 4.2], "r²SCAN+rVV10": [-0.11, 1.41, -0.8, 1.7, 3.5], "optB88-vdW": [-0.09, 1.33, 0.0, 2.4, 4.1], "RPBE": [-0.21, 1.23, 1.1, 3.3, 4.9], "bonds_at_the_saddle": "C–C 1.92 Å", "log10_prefactor": 14.1}, {"step": "CCHCHCC* → CCHCHC* + C*", "rev-vdW-DF2": [-1.08, 0.86, 3.5, 5.0, 6.1], "r²SCAN+rVV10": [-1.31, 0.79, 4.2, 5.6, 6.6], "optB88-vdW": [-0.9, 0.99, 2.1, 3.8, 5.1], "RPBE": [-0.89, 0.99, 2.1, 3.9, 5.1], "bonds_at_the_saddle": "C–C 1.81 Å", "log10_prefactor": 12.5}, {"step": "CCHCHC* → CHCHC* + C*", "rev-vdW-DF2": [0.09, 1.32, -0.6, 1.8, 3.5], "r²SCAN+rVV10": [-0.02, 1.3, -0.4, 1.9, 3.6], "optB88-vdW": [0.11, 1.35, -0.9, 1.6, 3.3], "RPBE": [0.13, 1.38, -1.2, 1.3, 3.0], "bonds_at_the_saddle": "C–C 1.78 Å", "log10_prefactor": 13.4}, {"step": "CHCHC* → C2H2* + C*", "rev-vdW-DF2": [-1.18, 0.28, 10.6, 11.0, 11.3], "r²SCAN+rVV10": [-1.29, 0.26, 10.9, 11.2, 11.5], "optB88-vdW": [-1.09, 0.41, 9.1, 9.8, 10.3], "RPBE": [-1.07, 0.4, 9.3, 10.0, 10.4], "bonds_at_the_saddle": "C–C 1.74 Å", "log10_prefactor": 13.5}, {"step": "C2H2* → CHC* + H*", "rev-vdW-DF2": [0.09, 0.79, 6.3, 7.5, 8.4], "r²SCAN+rVV10": [-0.01, 0.75, 6.7, 7.9, 8.7], "optB88-vdW": [0.17, 0.86, 5.4, 6.9, 7.9], "RPBE": [0.16, 0.84, 5.7, 7.1, 8.1], "bonds_at_the_saddle": "C–H 1.54 Å", "log10_prefactor": 14.5}, {"step": "CHC* → C2* + H*", "rev-vdW-DF2": [0.84, 1.5, -1.5, 1.1, 2.9], "r²SCAN+rVV10": [0.73, 1.49, -1.4, 1.2, 3.0], "optB88-vdW": [0.82, 1.49, -1.4, 1.1, 3.0], "RPBE": [0.9, 1.55, -2.1, 0.6, 2.5], "bonds_at_the_saddle": "C–H 1.63 Å", "log10_prefactor": 14.3}, {"step": "C2* → 2 C*", "rev-vdW-DF2": [-1.88, 0.79, 4.3, 5.7, 6.7], "r²SCAN+rVV10": [-2.01, 0.79, 4.3, 5.7, 6.7], "optB88-vdW": [-1.68, 0.91, 3.0, 4.6, 5.8], "RPBE": [-1.75, 0.85, 3.7, 5.2, 6.3], "bonds_at_the_saddle": "C–C 1.80 Å", "log10_prefactor": 12.7}, {"step": "2 H* → H2*, with no saddle by assumption", "times": "9/2", "note": "Many starts of H2* fell apart as they relaxed on the learned potential PET-MAD, so the simulation lets it split and rejoin with no saddle, beside any path that has one. DFT didn't test that.", "reaction_energy_eV": {"rev-vdW-DF2": 0.99, "r²SCAN+rVV10": 1.2, "optB88-vdW": 0.89, "RPBE": 0.8}}, {"step": "H2* → H2(g)", "times": "9/2", "rev-vdW-DF2": [0.05, 0.05, 11.3, 11.2, 11.2], "r²SCAN+rVV10": [0.08, 0.08, 11.0, 11.0, 11.0], "optB88-vdW": [0.07, 0.07, 11.1, 11.1, 11.1], "RPBE": [-0.05, 0.0, 12.4, 12.1, 11.9], "log10_prefactor": 11.7}, {"step": "Rh* → Rh(s)", "reaction_energy_eV": {"rev-vdW-DF2": -0.83, "r²SCAN+rVV10": -0.84, "optB88-vdW": -0.76, "RPBE": -0.67}}]}, {"dose": "N2H4", "sum": "3 N2H4(g) + 6 C* → 6 HCN(g) + 3 H2(g)", "steps": [{"step": "N2H4(g) → N2H4*", "times": "3", "rev-vdW-DF2": [-1.68, 0.0, 5.2, 5.1, 5.1], "r²SCAN+rVV10": [-1.89, 0.0, 5.2, 5.1, 5.1], "optB88-vdW": [-1.65, 0.0, 5.2, 5.1, 5.1], "RPBE": [-0.76, 0.0, 5.2, 5.1, 5.1]}, {"step": "N2H4* → NH2NH* + H*", "times": "3", "rev-vdW-DF2": [-0.39, 0.78, 6.8, 7.9, 8.7], "r²SCAN+rVV10": [-0.5, 0.8, 6.6, 7.7, 8.5], "optB88-vdW": [-0.36, 0.82, 6.4, 7.5, 8.4], "RPBE": [-0.23, 0.87, 5.8, 7.1, 8.0], "bonds_at_the_saddle": "N–H 1.52 Å", "log10_prefactor": 14.7}, {"step": "NH2NH* → NHNH* + H*", "times": "3", "rev-vdW-DF2": [-0.76, 0.62, 8.0, 8.9, 9.5], "r²SCAN+rVV10": [-0.84, 0.62, 8.0, 8.9, 9.5], "optB88-vdW": [-0.71, 0.68, 7.4, 8.4, 9.1], "RPBE": [-0.63, 0.73, 6.8, 7.9, 8.7], "bonds_at_the_saddle": "N–H 1.39 Å", "log10_prefactor": 14.3}, {"step": "NHNH* → 2 NH*", "times": "3", "rev-vdW-DF2": [-1.05, 0.84, 5.3, 6.8, 7.8], "r²SCAN+rVV10": [-1.18, 0.91, 4.7, 6.2, 7.3], "optB88-vdW": [-1.01, 0.8, 5.8, 7.1, 8.1], "RPBE": [-0.93, 0.84, 5.4, 6.8, 7.8], "bonds_at_the_saddle": "N–N 2.06 Å", "log10_prefactor": 14.2}, {"step": "NH* → H* + N*", "times": "6", "rev-vdW-DF2": [0.2, 1.38, 0.4, 2.7, 4.3], "r²SCAN+rVV10": [0.18, 1.46, -0.4, 2.0, 3.8], "optB88-vdW": [0.23, 1.43, -0.1, 2.3, 4.0], "RPBE": [0.2, 1.39, 0.3, 2.6, 4.3], "bonds_at_the_saddle": "N–H 1.49 Å", "log10_prefactor": 14.9}, {"step": "C* + N* → CN*", "times": "6", "rev-vdW-DF2": [0.56, 2.21, -10.8, -6.7, -3.8], "r²SCAN+rVV10": [0.61, 2.33, -12.1, -7.8, -4.7], "optB88-vdW": [0.42, 2.18, -10.5, -6.5, -3.6], "RPBE": [0.42, 2.14, -10.1, -6.1, -3.3], "bonds_at_the_saddle": "C–N 1.87 Å", "log10_prefactor": 12.7}, {"step": "CN* + H* → HCN*", "times": "6", "rev-vdW-DF2": [0.09, 0.72, 5.1, 6.4, 7.4], "r²SCAN+rVV10": [0.23, 0.79, 4.3, 5.8, 6.9], "optB88-vdW": [0.06, 0.73, 4.9, 6.3, 7.3], "RPBE": [0.06, 0.72, 5.1, 6.4, 7.4], "bonds_at_the_saddle": "C–H 1.50 Å", "log10_prefactor": 12.7}, {"step": "HCN* → HCN(g)", "times": "6", "rev-vdW-DF2": [2.2, 2.2, -6.0, -2.0, 0.8], "r²SCAN+rVV10": [2.47, 2.47, -8.9, -4.4, -1.2], "optB88-vdW": [2.07, 2.07, -4.7, -0.9, 1.7], "RPBE": [1.39, 1.39, 2.6, 5.1, 6.8], "log10_prefactor": 17.3}, {"step": "2 H* → H2*, with no saddle by assumption", "times": "3", "values": "as above"}, {"step": "H2* → H2(g)", "times": "3", "values": "as above"}]}]}, "competing_reactions": {"fastest_steps_of_each_reactant_and_ligand": {"Rh(MeCp)(chd)*": [{"step": "Rh(MeCp)(chd)* + H* → Rh(chd)* + MeCpH*", "note": "Its top isn't a converged saddle, but is held where a learned potential's was.", "rev-vdW-DF2": [-2.19, 0.21, 10.7, 11.0, 11.3], "r²SCAN+rVV10": [-2.38, 0.22, 10.5, 10.9, 11.2], "optB88-vdW": [-2.2, 0.23, 10.4, 10.8, 11.1], "RPBE": [-1.29, 0.27, 10.0, 10.5, 10.8], "log10_prefactor": 12.8}, {"step": "Rh(MeCp)(chd)* → Rh(cyclo[C(CH2)CHCHCHCH])(chd)* + H*", "values": "as above"}, {"step": "Rh(MeCp)(chd)* → Rh(chd)* + (MeCp)*", "note": "Its top isn't a converged saddle, but is held where a learned potential's was.", "rev-vdW-DF2": [-2.93, 0.2, 10.0, 10.4, 10.6], "r²SCAN+rVV10": [-3.2, 0.23, 9.7, 10.1, 10.4], "optB88-vdW": [-2.9, 0.18, 10.2, 10.5, 10.7], "RPBE": [-1.94, 0.21, 9.9, 10.3, 10.6], "log10_prefactor": 12.1}, {"step": "Rh(MeCp)(chd)* → Rh(MeCp)(chd)(g)", "rev-vdW-DF2": [1.75, 1.75, -1.3, 1.9, 4.2], "r²SCAN+rVV10": [2.19, 2.19, -6.0, -2.0, 0.8], "optB88-vdW": [1.73, 1.73, -1.1, 2.1, 4.3], "RPBE": [-0.17, 0.0, 13.0, 13.1, 13.1], "log10_prefactor": 17.3}], "N2H4*": [{"step": "N2H4* → 2 NH2*", "rev-vdW-DF2": [-1.85, 0.42, 9.9, 10.6, 11.0], "r²SCAN+rVV10": [-2.01, 0.52, 8.8, 9.7, 10.3], "optB88-vdW": [-1.88, 0.37, 10.5, 11.0, 11.4], "RPBE": [-1.78, 0.36, 10.5, 11.0, 11.4], "bonds_at_the_saddle": "N–N 1.99 Å", "log10_prefactor": 14.2}, {"step": "N2H4* → NH2NH* + H*", "values": "as above"}, {"step": "N2H4* → N2H4(g)", "rev-vdW-DF2": [1.68, 1.68, 0.0, 3.0, 5.0], "r²SCAN+rVV10": [1.89, 1.89, -2.2, 1.1, 3.4], "optB88-vdW": [1.65, 1.65, 0.3, 3.2, 5.2], "RPBE": [0.76, 0.76, 9.9, 11.1, 11.9], "log10_prefactor": 17.7}], "(MeCp)*": [{"step": "(MeCp)* → cyclo[C(CH2)CHCHCHCH]* + H*", "rev-vdW-DF2": [-0.33, 0.34, 10.0, 10.4, 10.7], "r²SCAN+rVV10": [-0.43, 0.3, 10.4, 10.8, 11.0], "optB88-vdW": [-0.29, 0.41, 9.2, 9.8, 10.2], "RPBE": [-0.19, 0.46, 8.7, 9.4, 9.8], "bonds_at_the_saddle": "C–H 1.42 Å", "log10_prefactor": 13.4}], "chd*": [{"step": "chd* → cyclo[CH2CHCHCHCHCH]* + H*", "rev-vdW-DF2": [-0.64, 0.18, 12.1, 12.3, 12.4], "r²SCAN+rVV10": [-0.72, 0.16, 12.3, 12.5, 12.6], "optB88-vdW": [-0.59, 0.25, 11.3, 11.6, 11.9], "RPBE": [-0.49, 0.29, 10.9, 11.3, 11.6], "bonds_at_the_saddle": "C–H 1.44 Å", "log10_prefactor": 13.9}, {"step": "chd* → chd(g)", "rev-vdW-DF2": [2.68, 2.68, -10.4, -5.4, -2.0], "r²SCAN+rVV10": [3.12, 3.12, -15.1, -9.3, -5.3], "optB88-vdW": [2.59, 2.59, -9.4, -4.6, -1.3], "RPBE": [1.02, 1.02, 7.3, 9.2, 10.5], "log10_prefactor": 18.1}]}, "the_precursor_alone": {"about": "One dose and purge of the precursor on the clean face at 400 °C, in rev-vdW-DF2's simulation.", "gases_given_off_less_taken_up_per_nm2": {"H2(g)": 8.6, "Rh(MeCp)(chd)(g)": -1.8, "C6H6(g)": 1.3, "cyclo[C(CH2)CHCHCHCH](g)": 0.0056}, "left_on_each_nm2": {"C*": 8.9, "CCHCHCC*": 0.71, "CCHCHC*": 0.19, "CCCHCHCC*": 0.07}, "one_of_its_routes": "Rh(MeCp)(chd)(g) → Rh(s) + C6H6(g) + CCHCHCC* + 7/2 H2(g) + C*", "steps": [{"step": "Rh(MeCp)(chd)(g) → Rh(MeCp)(chd)*", "values": "as above"}, {"step": "Rh(MeCp)(chd)* → Rh(cyclo[C(CH2)CHCHCHCH])(chd)* + H*", "values": "as above"}, {"step": "Rh(cyclo[C(CH2)CHCHCHCH])(chd)* → Rh(chd)* + cyclo[C(CH2)CHCHCHCH]*", "values": "as above"}, {"step": "Rh(chd)* → Rh(cyclo[CH2CHCHCHCHCH])* + H*", "values": "as above"}, {"step": "Rh(cyclo[CH2CHCHCHCHCH])* → Rh* + cyclo[CH2CHCHCHCHCH]*", "values": "as above"}, {"step": "cyclo[CH2CHCHCHCHCH]* → C6H6* + H*", "values": "as above"}, {"step": "cyclo[C(CH2)CHCHCHCH]* → cyclo[C(CH)CHCHCHCH]* + H*", "values": "as above"}, {"step": "C6H6* → C6H6(g)", "values": "as above"}, {"step": "cyclo[C(CH)CHCHCHCH]* → cyclo[C(C)CHCHCHCH]* + H*", "values": "as above"}, {"step": "cyclo[C(C)CHCHCHCH]* → CHCHCHCHCC*", "values": "as above"}, {"step": "CHCHCHCHCC* → CCHCHCHCC* + H*", "values": "as above"}, {"step": "CCHCHCHCC* → CCCHCHCC* + H*", "values": "as above"}, {"step": "CCCHCHCC* → CCHCHCC* + C*", "values": "as above"}, {"step": "2 H* → H2*, with no saddle by assumption", "times": "7/2", "values": "as above"}, {"step": "H2* → H2(g)", "times": "7/2", "values": "as above"}, {"step": "Rh* → Rh(s)", "values": "as above"}]}, "by_thermodynamics": {"about": "Each reactant's most favourable overall reaction by itself or with the film, whatever its rate, among the calculated solids and this network's gases, by rev-vdW-DF2's free energy at 300 °C.", "Rh(MeCp)(chd)": {"reaction": "Rh(MeCp)(chd)(g) → Rh(s) + 33/4 C(s) + 15/4 CH4(g)", "electronic energy, and free energy at 200, 300 and 400 °C with each gas at 1 bar, in eV": {"rev-vdW-DF2": [-4.95, -6.7, -7.03, -7.34], "r²SCAN+rVV10": [-5.11, -6.86, -7.19, -7.49], "optB88-vdW": [-5.15, -6.9, -7.22, -7.53], "RPBE": [-4.02, -5.77, -6.1, -6.41]}, "agreement": "The functionals agree on the sign at 300 °C, where they differ by up to 1.12 eV, or 16% of its mean size."}, "N2H4": {"reaction": "N2H4(g) → 2 H2(g) + N2(g)", "electronic energy, and free energy at 200, 300 and 400 °C with each gas at 1 bar, in eV": {"rev-vdW-DF2": [-0.21, -1.88, -2.13, -2.38], "r²SCAN+rVV10": [-0.06, -1.73, -1.98, -2.23], "optB88-vdW": [-0.34, -2.0, -2.25, -2.51], "RPBE": [-0.4, -2.07, -2.32, -2.57]}, "agreement": "The functionals agree on the sign at 300 °C, where they differ by up to 0.34 eV, or 16% of its mean size."}}, "decomposition_in_the_gas": {"method": "Single points in Gaussian bases in our DFT code, on PBE0-D3(BJ) structures, for the single steps that a search with the learned potential OrbMol-v2 found likeliest. Saddles have transition-state theory's rates, and bonds that break without one a ceiling, from rejoining at every collision. The rates are for 10 Pa of the vapour in 100 Pa of N2, and are forward ones alone, so less is lost where the products rejoin. Surfaces, chains and routes of several steps aren't counted, and can be far faster. Against 5 measured rates of silanes' and aluminium alkyls' eliminations at high pressure, the rates were off by a mean factor of 18.1 in ωB97M-V, 19.8 in PBE0-D3(BJ) and 86.0 in r²SCAN-D4. As free-energy barriers, in ωB97M-V, 8 differences between them of over 0.2 eV (0.68 on average) were 29% off, and 100% had the right sign. So ωB97M-V missed our pass mark (tenfold, with differences under 50% off and 85% right in sign). No transition metal's rate was checked, nor the slowing at low pressure. These rates aren't in the simulation.", "Rh(MeCp)(chd)": {"fastest_at_400_°C": "Rh(MeCp)(chd) → Rh(MeCp) + chd", "doubts": ["A cyclic diene can pass its hydrogens to the metal and on to another ligand, or lose them as H2, in several steps, which the total lacks.", "Some of these results are doubtful; see the notes after them."], "log10 of a ceiling on the calculated channels' forward rate per second at 200, 300 and 400 °C": {"ωB97M-V": [-13.5, -7.5, -3.3], "PBE0-D3(BJ)": [-15.7, -9.3, -4.8], "r²SCAN-D4": [-18.0, -11.2, -6.4], "ωB97M(2)": [-20.7, -13.4, -8.3], "CCSD(T)": [-19.2, -12.2, -7.3]}, "notes_on_the_results": {"doubts": ["The fastest channel, Rh(MeCp)(chd) → Rh(MeCp) + chd, needs a change of spin, so its real rate may be lower by many powers of ten.", "ωB97M-V's energy of Rh(MeCp)(chd) → Rh(MeCp) + chd is 52 kJ/mol below CCSD(T)'s 373 (both electronic), so the main value is unsure."]}}, "N2H4": {"fastest_at_400_°C": "N2H4 → 2 NH2", "doubts": ["The total lacks N2H4 → NHNH + H2, which has no rate but may be faster."], "log10 of a ceiling on the calculated channels' forward rate per second at 200, 300 and 400 °C": {"ωB97M-V": [-16.7, -11.6, -8.0], "PBE0-D3(BJ)": [-16.1, -11.1, -7.6], "r²SCAN-D4": [-13.5, -9.0, -5.9], "ωB97M(2)": [-16.8, -11.7, -8.1], "CCSD(T)": [-15.6, -10.7, -7.3]}}}}, "simulated_growth": {"about": "Simulated every 25 °C. Growth is the metal's atoms a nm² in the last cycle, and counts from 0.15. It's unlimited, as in chemical vapour deposition, if it's over 30 or if a dose of the precursor by itself still deposits over a quarter as much after 200 to 1,900 s of it, on the shared steps, which lack any traps or routes that this cycle's add. That deposit may then still be changing, by tenfold or more. What one reactant deposits otherwise is named at about that share, and etching is a net loss of the metal. Such rates assume an endless supply of gas. Self-limited growth needn't be saturated, since the cycle may clear the residues that stop a reactant by itself. A window is where growth is self-limited, the metal's share of the deposit is within 9 at.% of the film's, the precursor doesn't go on depositing with its residues, and no foreign solid is named. One is named only if it's favoured at the end of every dose (in unlimited growth, of the precursor's), among the elements and the incomplete set of compounds, nearly all binary, that were calculated. The face also has to hold over one atom a nm² of each of its foreign elements, even if only in whole ligands, so a solid may be favoured within a window too. Of several, the one that gains most for each of its atoms is named, though another may be more stable. Where the cycles swing, and no solid passes that test in all of them, one that passes it in over half of them is named. All four functionals put every checked deposition from a halide, a carbonyl or RuO4 too far uphill, by about half of its enthalpy's mean size, so a lack of growth, or etching, may be false even where they agree.", "doubt": "The precursor's carbon has no sink in the model's main runs, so any that stays shuts the face, and limits the growth by assumption. A lack of deposition by the precursor alone, or a window's upper end, is therefore no sign that it's stable. In the other limit, if its carbon can also become graphite with no barrier, which may be too easy, the precursor alone first goes on depositing at 275 °C in rev-vdW-DF2. Only bare C atoms and chains become graphite, so any other fragments can jam the face, and delay that by over 100 K. At 375 to 400 °C in rev-vdW-DF2; 400 to 425 °C in optB88-vdW the cycles don't settle, but swing, and their mean is given. Such swings need the model's uniform layer, and may not be real. Whether rev-vdW-DF2 has a window rests on which adsorbates are assumed to crowd each other.", "rev-vdW-DF2": {"outcomes": {"50 to 350 °C": "no growth of Rh, with solid C favoured", "375 to 650 °C": "self-limited growth"}, "°C": [100, 150, 200, 250, 300, 350, 400], "Rh in a cycle": [0, 0, 0, 0, 0, 0.043, 0.46], "Rh from the precursor alone, with no sink for its carbon": [0, 0, 0, 0, 0, 0, 0], "Rh from the precursor alone, if its residues can form solids, and its carbon graphite, with no barrier": [0, 0.0087, 0, 0, 4.0, 12, 140], "where_the_layer_swings_from_cycle_to_cycle_so_that_the_last_ones'_mean_is_given": "375 to 400 °C", "C left in broken ligands by its first dose": [17, 17, 17, 17, 16, 14, 14], "at_350_°C_where_the_cycles_give_no_growth": {"left_on_each_nm2": {"N*": 6.3, "C*": 2.9, "CCHCHCC*": 2.3, "CCHCHC*": 1.0}, "most_limiting_step": "C* + N* → CN*, in the dose and purge of N2H4. Its barrier on the bare face is 2.21 eV. Made ten times faster both ways, it raises the growth a few cycles later from 0.043 to 0.1, the most of 41 tried that pile up no residue. Over the last 20 of 200 more cycles the mean growth is 0.5 with that haste, and 0.043 without."}}, "r²SCAN+rVV10": {"outcomes": {"50 to 400 °C": "no growth of Rh, with solid C favoured", "425 °C": "self-limited growth, with solid C favoured", "450 to 650 °C": "self-limited growth"}, "°C": [100, 150, 200, 250, 300, 350, 400], "Rh in a cycle": [0, 0, 0, 0, 0, 0.022, 0.14], "Rh from the precursor alone, with no sink for its carbon": [0, 0, 0, 0, 0, 0, 0], "Rh from the precursor alone, if its residues can form solids, and its carbon graphite, with no barrier": [0, 0, 0.015, 0, 1.3, 4.9, 28], "C left in broken ligands by its first dose": [18, 19, 19, 19, 17, 17, 16], "at_400_°C_where_the_cycles_give_no_growth": {"left_on_each_nm2": {"C*": 9.3, "N*": 6.1, "CCHCHC*": 0.61, "CCHCHCC*": 0.24}, "most_limiting_step": "C* + N* → CN*, in the dose and purge of N2H4. Its barrier on the bare face is 2.33 eV. Made ten times faster both ways, it raises the growth a few cycles later from 0.14 to 1.2, the most of 45 tried that pile up no residue. Over the last 20 of 200 more cycles the mean growth is 1.2 with that haste, and 0.14 without."}}, "optB88-vdW": {"outcomes": {"50 to 375 °C": "no growth of Rh, with solid C favoured", "400 °C": "self-limited growth, with solid C favoured", "425 to 650 °C": "self-limited growth"}, "°C": [100, 150, 200, 250, 300, 350, 400], "Rh in a cycle": [0, 0, 0, 0.0059, 0.0097, 0.023, 0.52], "Rh from the precursor alone, with no sink for its carbon": [0, 0, 0, 0, 0, 0, 0], "Rh from the precursor alone, if its residues can form solids, and its carbon graphite, with no barrier": [0, 0.013, 0, 0.0078, 4.5, 9.1, 110], "where_the_layer_swings_from_cycle_to_cycle_so_that_the_last_ones'_mean_is_given": "400 to 425 °C", "C left in broken ligands by its first dose": [17, 18, 18, 17, 17, 17, 16], "at_375_°C_where_the_cycles_give_no_growth": {"left_on_each_nm2": {"N*": 3.2, "C*": 3.1, "CCHCHCC*": 2.6, "CCHCHC*": 0.38}, "most_limiting_step": "C* + N* → CN*, in the dose and purge of N2H4. Its barrier on the bare face is 2.18 eV. Made ten times faster both ways, it raises the growth a few cycles later from 0.077 to 1.4, the most of 43 tried that pile up no residue. Over the last 20 of 200 more cycles the mean growth is 1.4 with that haste, and 0.077 without."}}, "RPBE": {"outcomes": {"50 to 650 °C": "no growth of Rh"}, "°C": [100, 150, 200, 250, 300, 350, 400], "Rh in a cycle": [0, 0, 0, 0, 0, 0, 0], "Rh from the precursor alone, with no sink for its carbon": [0, 0, 0, 0, 0, 0, 0], "Rh from the precursor alone, if its residues can form solids, and its carbon graphite, with no barrier": [0, 0, 0, 0, 0, 0, 0], "C left in broken ligands by its first dose": [0, 0, 0, 0, 0, 0.0065, 0.012], "at_400_°C_where_the_cycles_give_no_growth": {"left_on_each_nm2": {"N*": 1.0, "C*": 0.48}}}, "rev-vdW-DF2, if every adsorbate crowds every other": {"50 to 400 °C": "no growth of Rh, with solid C favoured", "425 to 450 °C": "self-limited growth, with solid C favoured", "475 to 650 °C": "self-limited growth"}}, "one_simulated_cycle": {"about": "The mean of the last 28 of the 100 cycles, which swing, of rev-vdW-DF2's simulation at 400 °C, on each nm². Only the largest amounts are given.", "doses": [{"dose": "Rh(MeCp)(chd)", "gases_given_off_less_taken_up": {"H2(g)": 2.1, "N2(g)": 0.46, "Rh(MeCp)(chd)(g)": -0.46, "C6H6(g)": 0.36}, "left_after_its_purge": {"C*": 8.1, "N*": 2.7, "CCHCHCC*": 0.13, "CCHCHC*": 0.055}}, {"dose": "N2H4", "gases_given_off_less_taken_up": {"H2(g)": 180000, "N2H4(g)": -88000, "N2(g)": 88000, "NH3(g)": 49, "HCN(g)": 3.3, "NHNH(g)": 0.062}, "left_after_its_purge": {"C*": 5.7, "N*": 3.6}}]}, "simulated_window_up_to_400_°C": {"rev-vdW-DF2": "375 to 400 °C", "r²SCAN+rVV10": "none", "optB88-vdW": "none", "RPBE": "none", "agreement": "The functionals disagree on whether there is one.", "rev-vdW-DF2, if every adsorbate crowds every other": "none", "what the precursor's own deposition leaves of each window if its carbon can also become graphite with no barrier": {"rev-vdW-DF2": "none"}, "caveat": "Within rev-vdW-DF2's window, a long dose of the precursor by itself favours solid C. It might go on decomposing on that solid, which the model can't show, so a real window may end far lower.", "solids_within_a_cycle": "At 400 °C, in most or all of the last cycles, rev-vdW-DF2 favours solid C after Rh(MeCp)(chd), by 0.65 eV an atom. The model keeps such atoms on top, for another dose to remove, so a real film may be less pure, or that solid.", "self-limited growth, without the window's other conditions": {"rev-vdW-DF2": "375 to 400 °C", "r²SCAN+rVV10": "none", "optB88-vdW": "400 °C", "RPBE": "none"}}}